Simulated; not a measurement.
{"material": "Pbam Y₄C₅(110) on Pm-3n Mo₃Ge(100)", "family": "joints between two conductors", "design": {"substrate": "Mo3Ge", "film": "Y4C5", "fit": 1}, "method": "One abrupt interface between two stoichiometric slabs in vacuum, at 0 K, with the film strained to the substrate. Indices are on the axes of each space group's standard setting. Each crystal was relaxed beforehand in r²SCAN+rVV10 in VASP. The learned potential PET-MAD ranked its faces and endings, and with D3 chose the arrangement, and but for magnetic metals and some other magnets set the film's thinning and inner displacements and each slab's far face, which DFT holds as they are. r²SCAN+rVV10 in our DFT code (PAW, 480 eV, dipole correction) relaxed up to 6 Å on each side of the interface, and the same atoms of each slab alone, for up to three pairs of endings. The values are those of the pair with the highest work of separation less the cost of its two cuts, which is the potential's less what the bare slabs gain in DFT.", "check_against_measurements": {"summary": "The works were compared with published values for 30 pairs. The 6 pairs of solid elements, whose values rest on estimated surface energies, were 0.27 J/m² off (root mean square), but the 24 of a metal on a carbide, nitride or boride, mostly measured as liquid drops and then raised by 28% (the median by which the solid metals' calculated surface energies exceed their liquids' measured surface tensions), were 1.3 J/m² too high on average, and their differences hardly beat predicting none (1.15 against 1.26 J/m²). The work functions of 41 faces, nearly all of elements, were 0.31 eV off, and 0.11 eV too low on average. Works between other compounds, and the distance, are unchecked. About a fifth of the library was added after this comparison: most of its magnets, ordered alloys and semimetals, every crystal of over 24 atoms, and those with Pr, Nd or a noble gas.", "properties": {"work of separation": {"bar": "missed, with an error in a change of 1.18 J/m², against a bar of 0.45 and 1.44 for predicting no change", "least_change_taken_as_resolved": "1.45 J/m²"}, "contact potential": {"bar": "missed, with an error in a change of 0.41 eV, against a bar of 0.30 and 0.82 for predicting no change", "least_change_taken_as_resolved": "0.45 eV"}}}, "warnings": ["Nothing tests how far the two crystals would react in time, or whether this interface could be grown. Other faces, endings or oxygen contents can give very different values."], "substrate": {"formula": "Mo3Ge", "space_group": "Pm-3n", "lattice_lengths_A": [4.932, 4.932, 4.932], "face": "(100)", "cells_in_the_ending": 1, "outer_planes_before_relaxing": "Mo, Mo₂Ge at 1.2 Å, Mo at 2.5 Å", "on_the_relaxed_bare_face": "each element's outermost atom lies at a depth of 0.0 Å for Mo and 0.9 Å for Ge", "bare_work_function_eV": 4.06}, "film": {"formula": "Y4C5", "space_group": "Pbam", "lattice_lengths_A": [6.567, 11.939, 3.661], "face": "(110)", "cells_in_the_ending": 1, "outer_planes_before_relaxing": "C, C at 0.4 Å, Y₂ at 0.8 Å, YC at 1.3 Å", "on_the_relaxed_bare_face": "each element's outermost atom lies at a depth of 0.0 Å for C and 0.6 Å for Y", "note": "The lattice lengths are the unstrained crystal's, and the bare levels the strained film's.", "bare_work_function_eV": 3.69}, "fit": "2 cells of Y₄C₅(110) on 4 of Mo₃Ge(100), with [001] along [011], in 97.3 Å² and 152 atoms; the film is strained by +2.4% and −4.8% in the plane and +0.8% along its normal", "values": {"work_of_separation_J_per_m2": 2.82, "shortest_distance_across_A": 1.99, "contact_potential_eV": -0.36}, "standard_errors": {}, "definitions": {"work_of_separation_J_per_m2": "The energy to part the interface into two relaxed slabs, with the film still strained.", "shortest_distance_across_A": "The shortest distance between an atom of the substrate and one of the film.", "contact_potential_eV": "The film's work function less the substrate's, on the bare faces that join."}, "search": ["the learned potential PET-MAD, with D3's dispersion, relaxed 32 placings of 2 pairs of endings, and has a work of separation of 2.94 J/m² for this one", "Mo₃Ge ends, before relaxing and in one cell of its face, in Mo, Mo₂Ge at 1.2 Å, Mo at 2.5 Å", "Y₄C₅ ends, before relaxing and in one cell of its face, in C, C at 0.4 Å, Y₂ at 0.8 Å, YC at 1.3 Å"], "other_endings": ["in the same DFT with Mo₃Ge ending in Mo₂Ge, Mo at 1.2 Å, Mo₂Ge at 2.5 Å, which ranks 0.42 J/m² behind: contact potential −0.98 eV and work of separation 2.40 J/m², with a bare work function of 4.67 eV for Mo₃Ge and C–Mo nearest across (its joined cell's furthest atom, of Mo, moved 0.51 Å)"], "bonding": "shortest distance across 1.99 Å (C–Mo, the film's atom first); contacts within 1.17 times their covalent radii and 0.7 Å of both atoms' shortest: C–Mo 10.3 per nm² at 1.99–2.46 Å, Y–Mo 9.3 per nm² at 2.76–3.79 Å, Y–Ge 4.1 per nm² at 3.05–3.25 Å", "structure": {"cell_A": [[4.932, 4.932, 0.0], [-9.864, 9.864, 0.0], [0.0, 0.0, 35.84]], "symbols": "Mo Mo Ge Mo Mo Mo Ge Mo Mo Mo Ge Mo Mo Mo Ge Mo Mo Mo Ge Mo Mo Mo Ge Mo Mo Mo Ge Mo Mo Mo Ge Mo Mo Mo Ge Mo Mo Mo Ge Mo Mo Mo Ge Mo Mo Mo Ge Mo Mo Mo Ge Mo Mo Mo Ge Mo Mo Mo Ge Mo Mo Mo Ge Mo Mo Mo Ge Mo Mo Mo Ge Mo Mo Mo Ge Mo Mo Mo Ge Mo C C Y Y C Y C Y C C Y C Y C Y Y C C C C Y Y C Y C Y C C Y C Y C Y Y C C C C Y Y C Y C Y C C Y C Y C Y Y C C C C Y Y C Y C Y C C Y C Y C Y Y C C", "substrate_atoms": 80, "positions_from_the_learned_potential_A": [[-3.69, 4.93, 6.88], [-1.24, 4.93, 6.88], [-2.47, 7.4, 6.67], [-4.93, 7.4, 7.67], [-2.46, 6.17, 9.1], [-2.47, 8.63, 9.1], [-4.93, 4.93, 9.16], [-4.93, 7.4, 10.23], [-3.7, 4.93, 11.52], [-1.23, 4.93, 11.52], [-2.47, 7.4, 11.52], [-4.93, 7.4, 12.72], [-2.47, 6.17, 13.97], [-2.47, 8.63, 13.98], [-4.93, 4.94, 13.98], [-4.94, 7.38, 15.18], [-3.68, 4.94, 16.43], [-1.21, 4.98, 16.34], [-2.55, 7.34, 16.56], [-5.11, 7.31, 17.67], [-3.69, 9.86, 6.88], [-1.24, 9.86, 6.88], [-7.4, 7.4, 6.67], [-4.93, 12.33, 7.67], [-2.46, 11.1, 9.1], [-7.4, 8.63, 9.1], [-4.93, 9.86, 9.16], [-4.93, 12.33, 10.23], [-3.7, 9.86, 11.52], [-1.23, 9.86, 11.52], [-7.4, 7.4, 11.52], [-4.92, 12.33, 12.7], [-2.47, 11.09, 13.93], [-7.4, 8.64, 13.93], [-4.93, 9.85, 14.01], [-4.93, 12.34, 15.15], [-3.7, 9.81, 16.48], [-1.27, 9.76, 16.39], [-2.46, 12.31, 16.28], [-4.79, 12.33, 17.58], [-8.62, 9.86, 6.88], [-6.17, 9.86, 6.88], [2.47, 2.47, 6.67], [0.0, 2.47, 7.67], [-7.4, 11.1, 9.1], [2.47, 3.7, 9.1], [-9.86, 9.86, 9.16], [-0.0, 2.47, 10.23], [-8.63, 9.86, 11.52], [-6.16, 9.86, 11.52], [2.47, 2.47, 11.52], [0.01, 2.46, 12.75], [-7.38, 11.1, 13.98], [2.48, 3.7, 13.95], [-0.0, 0.01, 13.98], [-0.0, 2.47, 15.23], [-8.6, 9.9, 16.37], [-6.18, 9.91, 16.47], [2.46, 2.49, 16.49], [0.01, 2.38, 17.92], [1.24, 4.93, 6.88], [3.69, 4.93, 6.88], [-2.47, 2.47, 6.67], [0.0, 7.4, 7.67], [2.47, 6.17, 9.1], [-2.47, 3.7, 9.1], [0.0, 4.93, 9.16], [-0.0, 7.4, 10.23], [1.23, 4.93, 11.52], [3.7, 4.93, 11.52], [-2.47, 2.47, 11.52], [-0.0, 7.41, 12.71], [2.46, 6.18, 13.96], [-2.49, 3.7, 13.99], [-0.03, 4.92, 13.91], [-0.0, 7.39, 15.19], [1.28, 4.92, 16.2], [3.71, 4.9, 16.41], [-2.42, 2.48, 16.54], [-0.1, 7.75, 17.55], [-4.23, 13.97, 29.12], [-3.34, 13.08, 29.17], [0.51, 6.76, 28.62], [-1.61, 11.33, 28.51], [0.13, 9.59, 28.16], [3.97, 5.76, 28.1], [0.94, 8.79, 27.46], [-4.86, 12.12, 27.42], [1.78, 5.49, 27.01], [-3.13, 10.39, 26.93], [-1.39, 8.65, 26.35], [-4.73, 14.47, 26.36], [2.14, 7.59, 25.74], [-4.01, 13.74, 25.51], [-2.15, 11.88, 25.2], [3.02, 4.25, 25.15], [-0.47, 10.2, 24.69], [0.45, 9.28, 24.36], [3.25, 6.49, 23.76], [4.17, 5.59, 23.37], [-1.83, 9.09, 22.84], [-4.03, 13.76, 22.84], [-2.18, 11.92, 22.48], [1.54, 8.16, 22.22], [-1.5, 11.21, 21.58], [2.58, 4.66, 21.86], [-0.6, 7.87, 21.16], [-5.62, 12.84, 21.21], [-3.89, 11.12, 20.59], [2.98, 6.78, 20.53], [-0.27, 9.96, 19.89], [-1.19, 1.81, 19.43], [-4.66, 14.43, 19.59], [1.37, 5.87, 18.97], [-3.11, 12.71, 19.0], [-6.92, 7.23, 18.55], [-6.7, 11.51, 29.12], [-5.81, 10.61, 29.17], [-1.96, 4.29, 28.62], [-4.08, 8.87, 28.51], [-2.34, 7.13, 28.16], [1.51, 3.29, 28.1], [-1.52, 6.32, 27.46], [-7.32, 9.66, 27.42], [-0.69, 3.02, 27.01], [-5.6, 7.92, 26.93], [-3.85, 6.18, 26.35], [-7.2, 12.0, 26.36], [-0.32, 5.12, 25.74], [-6.47, 11.28, 25.51], [-4.61, 9.41, 25.2], [0.55, 1.78, 25.15], [-2.94, 7.73, 24.69], [-2.02, 6.81, 24.36], [0.78, 4.0, 23.78], [1.68, 3.09, 23.39], [-4.28, 6.62, 22.82], [-6.5, 11.29, 22.84], [-4.6, 9.4, 22.48], [-0.9, 5.72, 22.21], [-3.92, 8.74, 21.53], [0.16, 2.19, 21.73], [-3.02, 5.36, 21.09], [-7.96, 10.35, 21.18], [-6.28, 8.63, 20.51], [0.4, 4.32, 20.56], [-2.66, 7.54, 19.83], [0.55, 3.55, 19.47], [-7.12, 11.87, 19.48], [-1.93, 4.18, 19.27], [-5.16, 10.47, 18.5], [-4.86, 9.16, 18.35]], "relaxed_positions_A": [[-3.69, 4.93, 6.88], [-1.24, 4.93, 6.88], [-2.47, 7.4, 6.67], [-4.93, 7.4, 7.67], [-2.46, 6.17, 9.1], [-2.47, 8.63, 9.1], [-4.93, 4.93, 9.16], [-4.93, 7.4, 10.23], [-3.7, 4.93, 11.52], [-1.23, 4.93, 11.52], [-2.47, 7.4, 11.52], [-4.93, 7.41, 12.73], [-2.48, 6.18, 13.97], [-2.46, 8.61, 13.97], [-4.93, 4.94, 13.99], [-4.92, 7.39, 15.19], [-3.68, 4.95, 16.45], [-1.22, 4.97, 16.36], [-2.51, 7.33, 16.62], [-5.04, 7.28, 17.7], [-3.69, 9.86, 6.88], [-1.24, 9.86, 6.88], [-7.4, 7.4, 6.67], [-4.93, 12.33, 7.67], [-2.46, 11.1, 9.1], [-7.4, 8.63, 9.1], [-4.93, 9.86, 9.16], [-4.93, 12.33, 10.23], [-3.7, 9.86, 11.52], [-1.23, 9.86, 11.52], [-7.4, 7.4, 11.52], [-4.93, 12.32, 12.71], [-2.47, 11.1, 13.94], [-7.39, 8.63, 13.94], [-4.93, 9.85, 14.03], [-4.92, 12.34, 15.16], [-3.68, 9.82, 16.5], [-1.3, 9.79, 16.4], [-2.44, 12.31, 16.33], [-4.78, 12.33, 17.58], [-8.62, 9.86, 6.88], [-6.17, 9.86, 6.88], [2.47, 2.47, 6.67], [0.0, 2.47, 7.67], [-7.4, 11.1, 9.1], [2.47, 3.7, 9.1], [-9.86, 9.86, 9.16], [-0.0, 2.47, 10.23], [-8.63, 9.86, 11.52], [-6.16, 9.86, 11.52], [2.47, 2.47, 11.52], [-0.01, 2.46, 12.76], [-7.4, 11.11, 13.97], [2.5, 3.69, 13.95], [-0.0, 0.02, 13.98], [-0.0, 2.47, 15.25], [-8.59, 9.9, 16.39], [-6.22, 9.86, 16.5], [2.45, 2.49, 16.46], [-0.0, 2.36, 17.95], [1.24, 4.93, 6.88], [3.69, 4.93, 6.88], [-2.47, 2.47, 6.67], [0.0, 7.4, 7.67], [2.47, 6.17, 9.1], [-2.47, 3.7, 9.1], [0.0, 4.93, 9.16], [-0.0, 7.4, 10.23], [1.23, 4.93, 11.52], [3.7, 4.93, 11.52], [-2.47, 2.47, 11.52], [0.0, 7.4, 12.71], [2.45, 6.19, 13.98], [-2.47, 3.69, 13.98], [-0.02, 4.92, 13.93], [-0.01, 7.41, 15.19], [1.28, 4.93, 16.24], [3.68, 4.9, 16.43], [-2.43, 2.49, 16.56], [-0.05, 7.72, 17.53], [-4.17, 13.94, 29.18], [-3.28, 13.05, 29.23], [0.57, 6.73, 28.68], [-1.55, 11.3, 28.57], [0.19, 9.56, 28.22], [4.04, 5.73, 28.16], [1.0, 8.76, 27.52], [-4.8, 12.1, 27.48], [1.84, 5.46, 27.07], [-3.07, 10.36, 26.99], [-1.33, 8.62, 26.41], [-4.67, 14.44, 26.42], [2.21, 7.56, 25.8], [-3.94, 13.71, 25.57], [-2.09, 11.85, 25.26], [3.08, 4.22, 25.21], [-0.41, 10.17, 24.75], [0.51, 9.25, 24.42], [3.32, 6.46, 23.85], [4.22, 5.57, 23.39], [-1.8, 9.07, 22.85], [-3.96, 13.76, 22.84], [-2.19, 11.98, 22.48], [1.58, 8.15, 22.23], [-1.45, 11.21, 21.69], [2.66, 4.64, 21.86], [-0.55, 7.83, 21.21], [-5.55, 12.85, 21.22], [-3.83, 11.1, 20.57], [2.99, 6.83, 20.58], [-0.31, 10.0, 19.91], [-1.17, 1.78, 19.48], [-4.53, 14.39, 19.56], [1.39, 5.89, 19.01], [-3.0, 12.56, 18.86], [-6.8, 6.92, 18.82], [-6.64, 11.48, 29.18], [-5.74, 10.58, 29.23], [-1.9, 4.26, 28.68], [-4.01, 8.84, 28.57], [-2.27, 7.1, 28.22], [1.57, 3.26, 28.16], [-1.46, 6.3, 27.52], [-7.26, 9.63, 27.48], [-0.63, 2.99, 27.07], [-5.54, 7.89, 26.99], [-3.79, 6.15, 26.41], [-7.13, 11.97, 26.42], [-0.26, 5.09, 25.8], [-6.41, 11.25, 25.57], [-4.55, 9.38, 25.26], [0.61, 1.75, 25.21], [-2.87, 7.7, 24.75], [-1.96, 6.78, 24.42], [0.85, 3.97, 23.86], [1.73, 3.08, 23.39], [-4.24, 6.63, 22.85], [-6.42, 11.27, 22.83], [-4.62, 9.46, 22.43], [-0.87, 5.7, 22.22], [-3.87, 8.72, 21.59], [0.22, 2.15, 21.76], [-3.01, 5.36, 21.12], [-7.91, 10.35, 21.18], [-6.21, 8.61, 20.53], [0.42, 4.3, 20.58], [-2.65, 7.52, 19.86], [0.54, 3.54, 19.49], [-7.08, 11.91, 19.46], [-1.96, 4.17, 19.26], [-5.08, 10.47, 18.41], [-4.86, 9.14, 18.4]], "largest_force_eV_per_A": 0.058}, "run_times": ["structure search with the learned potential PET-MAD and D3 (152 atoms): 343 s on 16 vCPUs (AMD EPYC).", "r²SCAN+rVV10 relaxation of a slab in our DFT code, 5 runs (72 to 152 atoms): 54 to 810 s each on 16 vCPUs (AMD EPYC).", "r²SCAN+rVV10 single point of a slab in our DFT code, 5 runs (72 to 152 atoms): 28 to 319 s each on 16 vCPUs (AMD EPYC)."]}